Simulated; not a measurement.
{"formula": "La3Mg", "space_group": "I4/mmm", "property": "electric field gradients and quadrupole couplings", "method": {"name": "r²SCAN", "program": "dft", "known_error": "In our tests on 74 crystals, 83 quadrupole couplings of various elements lay typically 10% from the measured ones, and within 25% four times in five, though small ones can be far off."}, "notes": ["The gradients are for atoms at rest. Vzz is the tensor's principal value of largest size. A coupling is the size of eQVzz/h, for the isotope's tabulated quadrupole moment Q (Stone, IAEA, INDC(NDS)-0833, 2021). A site's number counts its element's sites in the structure's order."], "caution": "Some of these results are doubtful; see the notes after them.", "values": {"sites": {"La1": {"Vzz_1e21_V_per_m2": 13.7, "asymmetry": 0.0, "Vzz_axis": "along c", "isotope": "139La", "quadrupole_coupling_size_MHz": 68.1, "highest_NQR_line_MHz": 14.6}, "La2": {"Vzz_1e21_V_per_m2": -5.1, "asymmetry": 0.0, "Vzz_axis": "along c", "isotope": "139La", "quadrupole_coupling_size_MHz": 25.4, "highest_NQR_line_MHz": 5.44}, "Mg": {"Vzz_1e21_V_per_m2": 0.08, "asymmetry": 0.0, "isotope": "25Mg", "quadrupole_coupling_size_MHz": 0.402, "highest_NQR_line_MHz": 0.121}}}, "structure": {"cell": {"a": 5.063, "c": 10.436}, "sites": [["La", "2a", 0, 0, 0], ["La", "4d", 0, 0.5, 0.25], ["Mg", "2b", 0, 0, 0.5]], "relaxed_in": "r²SCAN", "starting_structure": "a calculated one from the Alexandria database"}, "ground_state": {"method": "r²SCAN", "program": "dft", "energy_above_hull_meV_per_atom": 34, "magnetic_order": "none"}, "notes_on_the_results": {"notes": ["At Mg, a coarser mesh of k-points may change the gradient by up to a quarter, or by 0.04 × 10²¹ V/m² where it is small.", "The remaining notes are on the crystal's structure and ground state.", "Another structure of this formula, one built by analogy with a form of Tb₃Mg, in space group P4/mmm, lies 29 meV per atom below the crystal."]}, "run_times": {"this_property": ["r²SCAN single point with electric field gradients (4 atoms, 7,776 k-points): 32 s on 16 vCPUs (Intel Xeon).", "r²SCAN single point with electric field gradients (4 atoms, 3,200 k-points): 42 s on 4 vCPUs (Intel Xeon).", "Together these used 11 vCPU-minutes."]}}